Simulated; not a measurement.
{"formula": "AgPS3", "space_group": "C2/m", "property": "spin–orbit splittings at the band edges", "method": {"name": "r²SCAN with spin–orbit coupling", "program": "dft", "known_error": "In our tests on 11 semiconductors with no atom heavier than tellurium, r²SCAN's split-off energies were typically 5% under the measured ones (in Carrier and Wei, arXiv:cond-mat/0403409), while its gaps are usually too narrow, and its spin splittings have had only one test against measurement (Sakano et al., arXiv:1205.3005)."}, "notes": ["The bands, and so the gap, were made self-consistent with spin–orbit coupling, with no atom moved.", "The crystal has an inversion, which with time reversal keeps every level twofold, so no band's spins are split.", "Coordinates of k are in the reciprocal axes of the conventional cell.", "The remaining notes are on the crystal's structure and ground state.", "r²SCAN puts Cu's and Ag's filled d levels too high, so such a compound's gap is typically 0.6 to 1.1 eV too narrow, and can close."], "caution": "The crystal's structure or ground state is in some doubt; see the notes after the results.", "values": {"r²SCAN_gap_without_the_coupling_eV": 1.56, "r²SCAN_gap_with_the_coupling_eV": 1.55, "valence_top_at": "near k = (0.43, 0.2, −0.23)", "conduction_bottom_at": "zone-boundary point k = (0, 0, 0.5)", "valence_spin_splitting_meV": 0, "valence_spin_splitting_coefficient_α_eV_Å": 0, "conduction_spin_splitting_meV": 0, "conduction_spin_splitting_coefficient_α_eV_Å": 0}, "structure": {"cell": {"a": 11.596, "b": 7.023, "c": 7.058, "beta": 129.25}, "sites": [["Ag", "4g", 0, 0.2298, 0], ["P", "4i", 0.1524, 0, 0.5886], ["S", "4h", 0, 0.2215, 0.5], ["S", "4i", 0.2, 0, 0.3599], ["S", "4i", 0.3228, 0, 0.9469]], "relaxed_in": "r²SCAN", "starting_structure": "a measured one from the Crystallography Open Database"}, "ground_state": {"method": "r²SCAN", "program": "dft", "energy_above_hull_meV_per_atom": 6, "magnetic_order": "none"}, "notes_on_the_results": {"notes": ["Without the coupling, neither edge is a threefold level that lies clear of the other bands, so no split-off energy is given.", "The remaining notes are on the crystal's structure and ground state.", "Its volume ends 5% larger than in the measured structure from which it began, which is beyond the usual error."]}, "run_times": {"this_property": ["r²SCAN+SOC single point with band energies (10 atoms, 48 k-points, with a search for the band edges): 3.9 min on 16 vCPUs (AMD EPYC)."]}}